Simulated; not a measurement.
{"formula": "Ca2ScPt3Ge4", "space_group": "P-4m2", "property": "electric field gradients and quadrupole couplings", "method": {"name": "r²SCAN", "program": "dft", "known_error": "These runs use's own PAW data, which differ from the ground state's."}, "notes": ["The gradients are for atoms at rest. Vzz is the tensor's principal value of largest size. A coupling is the size of eQVzz/h, for the isotope's tabulated quadrupole moment Q (Stone, IAEA, INDC(NDS)-0833, 2021). A site's number counts its element's sites in the structure's order.", "Spin–orbit coupling is left out, which can move the gradients at and beside Pt. In our tests it moved some heavy elements' by next to nothing, and Bi's in Bi₂Se₃ by over half."], "caution": "Some of these results are doubtful; see the notes after them.", "structure": {"cell": {"a": 4.216, "c": 11.002}, "sites": [["Ca", "2g", 0, 0.5, 0.2558], ["Sc", "1a", 0, 0, 0], ["Pt", "1b", 0.5, 0.5, 0], ["Pt", "2g", 0, 0.5, 0.6225], ["Ge", "1c", 0.5, 0.5, 0.5], ["Ge", "1d", 0, 0, 0.5], ["Ge", "2g", 0, 0.5, 0.8483]], "relaxed_in": "r²SCAN", "starting_structure": "a calculated one from the Alexandria database"}, "values": {"sites": {"Ca": {"Vzz_1e21_V_per_m2": 1.35, "asymmetry": 0.38, "isotope": "43Ca", "quadrupole_coupling_size_MHz": 1.34, "highest_NQR_line_MHz": 0.282}, "Sc": {"Vzz_1e21_V_per_m2": 0.91, "asymmetry": 0.0, "isotope": "45Sc", "quadrupole_coupling_size_MHz": 4.86, "highest_NQR_line_MHz": 1.04}, "Pt1": {"Vzz_1e21_V_per_m2": -1.63, "asymmetry": 0.0, "Vzz_axis": "along c"}, "Pt2": {"Vzz_1e21_V_per_m2": -12.7, "asymmetry": 0.14, "Vzz_axis": "along c (towards a neighbouring Ge)"}, "Ge1": {"Vzz_1e21_V_per_m2": -5.34, "asymmetry": 0.0, "isotope": "73Ge", "quadrupole_coupling_size_MHz": 25.3, "highest_NQR_line_MHz": 4.22}, "Ge2": {"Vzz_1e21_V_per_m2": -7.1, "asymmetry": 0.0, "isotope": "73Ge", "quadrupole_coupling_size_MHz": 33.6, "highest_NQR_line_MHz": 5.61}, "Ge3": {"Vzz_1e21_V_per_m2": -10.5, "asymmetry": 0.79, "isotope": "73Ge", "quadrupole_coupling_size_MHz": 49.7, "highest_NQR_line_MHz": 7.84}}}, "ground_state": {"method": "r²SCAN", "program": "dft", "energy_above_hull_meV_per_atom": 105, "magnetic_order": "none"}, "notes_on_the_results": {"notes": ["By Löwdin's projections in the DFT code, Pt1's d orbitals hold 8.99 electrons, and dxy + dx²−y² − (dxz + dyz)/2 − dz² is +0.01, with z along the axis of Vzz; Pt2's d orbitals hold 8.98 electrons, and dxy + dx²−y² − (dxz + dyz)/2 − dz² is −0.03, with z along the axis of Vzz. These counts move charge from anions to cations, so they compare only between sites with like neighbours, and to about 0.03 electron. A positive imbalance makes Vzz more positive, but uneven p orbitals, which aren't counted, often outweigh it.", "The gradient at Pt1 and Pt2 is what is left of large parts that cancel.", "At Ca, Sc, Ge1, Ge2 and Ge3, a coarser mesh of k-points may change the gradient by up to a quarter, or by 0.04 × 10²¹ V/m² where it is small.", "We haven't compared a gradient at Pt1 and Pt2 with measurement, so the known error doesn't cover it."]}, "run_times": {"this_property": ["r²SCAN single point with electric field gradients (10 atoms, 1,960 k-points): 3.6 min on 4 vCPUs (Intel Xeon).", "r²SCAN single point with electric field gradients on a coarser k-mesh as a check (10 atoms, 968 k-points): 2.6 min on 4 vCPUs (Intel Xeon).", "r²SCAN single point (10 atoms, 432 k-points): 25 s on 4 vCPUs (AMD EPYC).", "Together these used 27 vCPU-minutes."]}}